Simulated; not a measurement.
{"formula": "ZnCo(PO4)(OH)", "space_group": "P-1", "property": "refractive index and optical absorption", "method": {"name": "r²SCAN+U by independent particles, moved to HSE06's gap, without excitons, local fields, phonons or spin–orbit coupling", "program": "dft", "known_error": "We have no test on magnets, and in our tests on 54 other crystals with direct gaps over 1.2 eV, it missed the refractive index measured below the gap by 3% on average."}, "notes": ["In a magnet one shift for all transitions is crude, and those within an ion's own shell, which colour many such crystals, are missing.", "The onsets share the error of HSE06's gap. In our tests on 44 magnetic insulators of 3d metals, HSE06 missed the measured gap, mostly an edge of absorption, by 0.7 eV on average, and was usually too wide.", "The remaining notes are on the crystal's structure and ground state.", "In our tests on oxides, the gap in r²SCAN with a U missed measured ones by 0.5 eV on average, and was about as often too wide as too narrow.", "r²SCAN+U can choose the wrong magnetic order, or give one to a crystal that really has none."], "values": {"refractive_index_at_long_wavelengths": 1.65, "electronic_permittivity": 2.73, "refractive_index_at_589_nm": 1.67, "refractive_index_at_589_nm_by_polarisation": {"at 8° from c": 1.66, "at 34° from a": 1.67, "at 38° from b": 1.69}, "birefringence_at_long_wavelengths": 0.028, "birefringence_at_589_nm": 0.03, "abbe_number": 53, "onset_of_direct_absorption_at_1_per_μm_eV": 4.93, "onset_above_band_gap_eV": 0.5, "onset_of_direct_absorption_at_10_per_μm_eV": 6.63, "direct_absorption_at_589_nm_per_μm": 0, "efficiency_of_an_ideal_solar_cell_0.5_μm_thick_by_direct_absorption_percent": 0.0}, "structure": {"cell": {"a": 5.27, "b": 5.581, "c": 7.371, "alpha": 94.79, "beta": 100.01, "gamma": 92.91}, "sites": [["Zn", "2i", 0.3878, 0.292, 0.3655], ["Co", "1a", 0, 0, 0], ["Co", "1c", 0, 0.5, 0], ["H", "2i", 0.0922, 0.7573, 0.7196], ["P", "2i", 0.4444, 0.2019, 0.7821], ["O", "2i", 0.0523, 0.2742, 0.2179], ["O", "2i", 0.2577, 0.2501, 0.9163], ["O", "2i", 0.2737, 0.774, 0.1168], ["O", "2i", 0.379, 0.9494, 0.6784], ["O", "2i", 0.4122, 0.3902, 0.6356]], "relaxed_in": "r²SCAN+U (U = 2.3 eV on Co)", "starting_structure": "a calculated one from the Materials Project"}, "ground_state": {"method": "r²SCAN+U", "program": "dft", "energy_above_hull_meV_per_atom": 0, "magnetic_order": "antiferromagnetic"}, "notes_on_the_results": {"notes": ["Every transition is moved up by 0.84 eV, which makes the least direct gap 4.43 eV, as in HSE06. That is also its band gap.", "The transition across r²SCAN+U's least direct gap is forbidden or nearly so: its Kane energy 2|p|²/m is under 0.01 eV. The first transition at that point whose mean Kane energy is 1 eV or more lies 1.95 eV higher.", "Direct absorption that is under 1 per μm, but can still matter in a thick piece, begins at the least direct gap of 4.43 eV.", "Some polarisation reaches 1 per μm at 4.54 eV, and at 5.59 eV all of them do, a spread of 1.05 eV. The first polarisation lies nearly perpendicular to the ac plane and the last at 26° from c, 67° apart. In between, the strongest absorption falls back to 0.41 per μm, at 4.86 eV.", "Up to 11 eV, the mean ε₂, smoothed, has peaks of 0.45 at 5.8 eV and 1.5 at 7.9 eV."]}, "run_times": {"this_property": ["HSE06 single point with band energies (36 atoms, 18 k-points, bands at 7 k-points, spin-polarised): 2.5 min on 16 vCPUs (AMD EPYC).", "r²SCAN+U single point with independent-particle optics, 2 runs (36 atoms, 112 k-points, spin-polarised): 3.6 min (1 k-point for the optics, 78 empty bands) and 35 min (117 empty bands) on 16 vCPUs (AMD EPYC).", "Together these used 11 vCPU-hours."]}}